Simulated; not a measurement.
{"formula": "Na3Fe5O9", "space_group": "C2/c", "property": "band gap", "method": {"name": "HSE06, without phonons or spin–orbit coupling", "program": "dft", "known_error": "In our tests on 44 magnetic insulators of 3d metals, HSE06 missed the measured gap, mostly an edge of absorption, by 0.7 eV on average, and was usually too wide."}, "notes": ["Excitations within a partly filled d shell can absorb light far below this gap.", "Coordinates of k are in the reciprocal axes of the conventional cell.", "The remaining notes are on the crystal's structure and ground state.", "A non-collinear magnetic order, of which none was calculated, may be lower.", "r²SCAN+U can choose the wrong magnetic order, or give one to a crystal that really has none."], "caution": "The crystal's structure or ground state is in some doubt; see the notes after the results.", "structure": {"cell": {"a": 13.425, "b": 12.045, "c": 5.313, "beta": 89.34}, "sites": [["Na", "4e", 0, 0.0941, 0.25], ["Na", "8f", 0.2371, 0.4216, 0.7331], ["Fe", "4e", 0, 0.5654, 0.25], ["Fe", "8f", 0.1162, 0.1784, 0.7175], ["Fe", "8f", 0.1401, 0.3391, 0.2176], ["O", "4e", 0, 0.9061, 0.25], ["O", "8f", 0.0828, 0.4483, 0.4292], ["O", "8f", 0.094, 0.3163, 0.8848], ["O", "8f", 0.1354, 0.2016, 0.3737], ["O", "8f", 0.2298, 0.1078, 0.8307]], "relaxed_in": "r²SCAN+U (U = 2.5 eV on Fe)", "starting_structure": "a measured one from the Crystallography Open Database"}, "values": {"band_gap_eV": 3.65, "gap_type": "direct", "valence_top_at": "zone-boundary point k = (1, 0, 0.5)", "conduction_bottom_at": "zone-boundary point k = (1, 0, 0.5)", "least_direct_gap_eV": 3.65, "sizes_of_the_largest_moments_within_atomic_spheres_μB": {"Fe": 4.03, "O": 0.12}}, "ground_state": {"method": "r²SCAN+U", "program": "dft", "energy_above_hull_meV_per_atom": 10, "band_gap_eV": 2.63, "magnetic_order": "antiferromagnetic"}, "notes_on_the_results": {"notes": ["The remaining notes are on the crystal's structure and ground state.", "In its magnetic order, a distortion shifts atoms by up to 0.04 Å, which is averaged out in the structure that is given."]}, "run_times": {"this_property": ["HSE06 single point (34 atoms, 16 k-points, spin-polarised): 96 s on 16 vCPUs (AMD EPYC)."]}}